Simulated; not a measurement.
{"formula": "La3Cu2Ag", "space_group": "P4/mmm", "property": "plasma frequency and Fermi velocity", "method": {"name": "r²SCAN", "program": "The DFT code and BoltzTraP2 26.3.1", "known_error": "In our tests on 28 metals, its plasma frequencies missed the measured ones by 13% in the median and were mostly too high, most of all in the magnets Fe and FeSn, at 1.7 and 2.6 times the measured."}, "notes": ["BoltzTraP2 interpolated the bands from 355 irreducible k-points. The sums over the Fermi surface are at 300 K, without spin–orbit coupling. The plasma frequency is Drude's, unscreened. All electrons are taken to have one mean free path λ, which isn't calculated. Correlations that make electrons heavier are left out."], "values": {"plasma_frequency_eV": 4.76, "rms_fermi_velocity_1e5_m_per_s": 5.67, "resistivity_times_mean_free_path_1e-16_ohm_m2": 12.6, "lowest_plasma_frequency_eV": 4.06, "highest_plasma_frequency_eV": 5.08, "resistivity_times_mean_free_path_along_best_axis_1e-16_ohm_m2": 11.3, "resistivity_times_mean_free_path_along_worst_axis_1e-16_ohm_m2": 16.6}, "structure": {"cell": {"a": 3.692, "c": 11.177}, "sites": [["La", "1a", 0, 0, 0], ["La", "2g", 0, 0, 0.3199], ["Cu", "2h", 0.5, 0.5, 0.1623], ["Ag", "1d", 0.5, 0.5, 0.5]], "relaxed_in": "r²SCAN", "starting_structure": "a calculated one from the Alexandria database"}, "ground_state": {"method": "r²SCAN", "program": "dft", "energy_above_hull_meV_per_atom": 39, "magnetic_order": "none"}, "notes_on_the_results": {"notes": ["The plasma frequency is 5.08 eV in the ab plane and 4.06 along c, with a root mean square of 4.76. On their own k-mesh, these sums have 0.69 states per eV and atom at the Fermi level.", "The resistivity times λ is 11.3 × 10⁻¹⁶ Ω m² in the ab plane and 16.6 along c, with a harmonic mean of 12.6."]}, "run_times": {"this_property": ["r²SCAN single point with band energies, 2 runs (6 atoms, 288 k-points): 16 s (bands at 60 k-points) and 23 s (bands at 140 k-points) on 4 vCPUs (AMD EPYC).", "r²SCAN single point with band energies, 3 runs (6 atoms, 288 k-points): from 15 s (bands at 355 k-points) to 18 s (bands at 320 k-points) on 16 vCPUs (AMD EPYC), summing to 50 s.", "BoltzTraP2, band interpolation and Boltzmann transport, 3 runs (6 atoms, 7 bands): from 6 s (60 irreducible k-points) to 7 s (355 irreducible k-points) on 4 vCPUs (AMD EPYC), summing to 20 s.", "Together these used 17 vCPU-minutes."]}}